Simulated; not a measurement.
{"formula": "MnCo3Ga4", "space_group": "P4/mmm", "property": "orbital make-up of the electronic states", "method": {"name": "r²SCAN, with Löwdin's projections of the states", "program": "our DFT code", "known_error": "In our tests on 61 crystals, our DFT code and VASP agreed within 0.05 eV on a centre and 1 point on a share nine times in ten, but another choice of orbitals often changes a share by 10 to 60% of itself, and typically moves a centre by 0.1 eV, or by 0.3 for an early metal's d and 0.7 for a metal's p."}, "notes": ["Our DFT code projects the states on free atoms' orbitals, made orthogonal by Löwdin's method, and our own script averages over energy, so counts and shares are approximate.", "A shell's centre is the mean energy of the middle 80% of its filled states, over all its element's atoms, and its marks are the means around their 10% and 90% points. Its count includes its share of the bonds, so a formally empty shell has one too.", "Energies are from the Fermi level, and states are counted down to −12 eV, or −17 for Ga 4s and Ga 4p. A shell may have gaps between its marks, so its centre is a mean and needn't be a level. Weight in a distant band can pull a mark far out, and the centre too.", "Densities of states are of both spins, and are converged to about 5%, except beside narrow peaks and in dips. Those at the Fermi level are averaged over about 0.1 eV, so beside a steep edge they take in its tail.", "The rest of the states lies in shells that aren't named, such as most elements' outer s, or in no orbital, as between the atoms. Most metals' empty p shells aren't projected on, so their neighbours' counts and shares take in part of that weight.", "The remaining notes are on the crystal's structure and ground state.", "r²SCAN puts the magnetic metals Cr, Fe and Co too low in energy beside many of their compounds, so one that has been made can seem unstable, most of all where that element is among its competing phases.", "r²SCAN can give a metal moments that are too large, or that the real one lacks, and can choose the wrong order."], "structure": {"cell": {"a": 2.887, "c": 11.696}, "sites": [["Mn", "1a", 0, 0, 0], ["Co", "1b", 0, 0, 0.5], ["Co", "2g", 0, 0, 0.2593], ["Ga", "2h", 0.5, 0.5, 0.1417], ["Ga", "2h", 0.5, 0.5, 0.3801]], "relaxed_in": "r²SCAN", "starting_structure": "a calculated one from the Alexandria database"}, "values": {"filled_shells": {"Mn 3d": {"electrons_per_atom": 5.8, "centre_eV": -2.54, "lower_mark_eV": -4.5, "upper_mark_eV": -0.7}, "Co 3d": {"electrons_per_atom": 8.0, "centre_eV": -1.84, "lower_mark_eV": -3.9, "upper_mark_eV": -0.7}, "Ga 4s": {"electrons_per_atom": 1.1, "centre_eV": -7.74, "lower_mark_eV": -10.8, "upper_mark_eV": -4.1}, "Ga 4p": {"electrons_per_atom": 2.4, "centre_eV": -4.51, "lower_mark_eV": -9.1, "upper_mark_eV": -1.4}}, "states_at_the_fermi_level_per_eV_per_atom": 0.36, "mean_states_per_eV_per_atom_in_ranges_from_the_fermi_level": {"−1.5 to 0 eV": 1.08, "−0.3 to 0 eV": 0.42, "0 to 0.3 eV": 0.39, "0 to 1.5 eV": 0.47}, "shares_at_the_fermi_level_percent": {"Co 3d": 51, "Mn 3d": 21, "Ga 4p": 19, "Ga 4s": 2, "the rest": 7}, "states_at_the_fermi_level_per_eV_per_atom_of_its_element": {"Mn 3d": 0.62, "Co 3d": 0.49, "Ga 4s": 0.015, "Ga 4p": 0.14}}, "ground_state": {"method": "r²SCAN", "program": "our DFT code", "energy_above_hull_meV_per_atom": 39, "magnetic_order": "ferrimagnetic"}, "notes_on_the_results": {"notes": ["Within 1.5 eV of the Fermi level the density of states, per eV and atom and averaged over about 0.1 eV, is highest (1.84) at the lower end of that range. Within 1.5 eV of the Fermi level it is lowest (0.28) at +0.60 eV."]}, "run_times": {"this_property": ["Our DFT code, r²SCAN single point with density of states (8 atoms, 432 k-points, 3,174-point k-mesh for the density of states, spin-polarised): 30 s on 16 vCPUs (AMD EPYC)."]}}